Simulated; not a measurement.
{"formula": "RaCrF4", "space_group": "I4/mcm", "property": "refractive index and optical absorption", "method": {"name": "r²SCAN+U by independent particles, moved to HSE06's gap, without excitons, local fields, phonons or spin–orbit coupling", "program": "dft", "known_error": "We have no test on magnets, and in our tests on 54 other crystals with direct gaps over 1.2 eV, it missed the refractive index measured below the gap by 3% on average."}, "notes": ["In a magnet one shift for all transitions is crude, and those within an ion's own shell, which colour many such crystals, are missing.", "The onsets share the error of HSE06's gap. In our tests on 44 magnetic insulators of 3d metals, HSE06 missed the measured gap, mostly an edge of absorption, by 0.7 eV on average, and was usually too wide.", "The remaining notes are on the crystal's structure and ground state.", "Nearly all the compounds of Ra from which the hull is built are copies of like elements' compounds, so a missing competing phase is likelier than usual.", "In our tests on five chlorides and bromides, the gap in r²SCAN with a U was up to 1.5 eV too narrow. We have tested no fluoride, whose gap may be several eV too narrow.", "r²SCAN+U can choose the wrong magnetic order, or give one to a crystal that really has none."], "caution": "The crystal's structure or ground state is in some doubt; see the notes after the results.", "values": {"refractive_index_at_long_wavelengths": 1.54, "electronic_permittivity": 2.36, "refractive_index_at_589_nm": 1.55, "refractive_index_at_589_nm_by_polarisation": {"across c": 1.55, "along c": 1.54}, "birefringence_at_long_wavelengths": 0.01, "birefringence_at_589_nm": 0.012, "abbe_number": 60, "onset_of_direct_absorption_at_1_per_μm_eV": 4.86, "onset_above_band_gap_eV": 0.5, "onset_of_direct_absorption_at_10_per_μm_eV": 6.63, "direct_absorption_at_589_nm_per_μm": 0, "efficiency_of_an_ideal_solar_cell_0.5_μm_thick_by_direct_absorption_percent": 0.0}, "structure": {"cell": {"a": 6.179, "c": 11.374}, "sites": [["Ra", "4a", 0, 0, 0.25], ["Cr", "4d", 0, 0.5, 0], ["F", "16l", 0.1605, 0.6605, 0.1204]], "relaxed_in": "r²SCAN+U (U = 1 eV on Cr)", "starting_structure": "a calculated one, made by putting other elements into a structure from the Materials Project or the Crystallography Open Database, with its cell estimated from like compounds, by learned potentials and a fit to DFT's volumes"}, "ground_state": {"method": "r²SCAN+U", "program": "dft", "energy_above_hull_meV_per_atom": 68, "magnetic_order": "antiferromagnetic", "kind_of_order_is_decided_in_this_method": false}, "notes_on_the_results": {"notes": ["Every transition is moved up by 1.06 eV, which makes the least direct gap 4.44 eV, as in HSE06. The band gap in HSE06 is 4.37 eV, and without phonons nothing is absorbed between the two.", "The transition across r²SCAN+U's least direct gap, at Γ, is forbidden or nearly so: its Kane energy 2|p|²/m is under 0.01 eV. No transition at that point up to 3.0 eV higher has a mean Kane energy of 1 eV.", "Direct absorption that is under 1 per μm, but can still matter in a thick piece, begins at the least direct gap of 4.44 eV.", "Some polarisation reaches 1 per μm at 4.80 eV, and at 5.52 eV all of them do, a spread of 0.72 eV. By axis, it is first reached at 4.80 eV across c and 5.52 eV along c. In between, the strongest absorption falls back to 1.7 per μm, at 4.97 eV.", "Up to 11 eV, the mean ε₂, smoothed by 0.1 eV, has peaks of 0.32 at 5.5 eV, 0.63 at 7.2 eV, 1.3 at 8.8 eV and 1.4 at 9.8 eV.", "The remaining notes are on the crystal's structure and ground state.", "The lowest calculated mixture of competing phases rests on the fitted energy of Cr, with which that metal's compounds are usually off by 0.1 eV for each of its atoms, and seldom by over 0.3. Alloys and other metal-rich compounds of Cr are left out in r²SCAN+U, and one of them might lower the mixture.", "The magnetic order is undecided, since the lowest states are too close to rank with confidence.", "The gap depends on the order: in r²SCAN+U and on the same k-points, another state, with a net moment of 4.0 μB per formula unit, has a gap that is 0.31 eV narrower."]}, "run_times": {"this_property": ["HSE06 single point with band energies (12 atoms, 3×3×3 k-mesh, bands at 4 k-points, spin-polarised): 20 s on 16 vCPUs (AMD EPYC).", "r²SCAN+U single point with independent-particle optics, 2 runs (12 atoms, 200 k-points, spin-polarised): 33 s (1 k-point for the optics, 42 empty bands) and 3.6 min (64 empty bands, k·p interpolation between the k-points) on 16 vCPUs.", "Together these used 71 vCPU-minutes."]}}